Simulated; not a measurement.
{"material": "amorphous Al₅₀Si₅₀ oxynitride with 10% N", "nominal_atomic_percent": {"Al": 18.75, "N": 6.25, "O": 56.25, "Si": 18.75}, "how_its_cells_were_made": "The learned potential PET-MAD-S 1.6 cooled 6 melts of about 96 atoms (starting temperature 3900 to 4400 K) at 86 to 98 K/ps, with its pressure corrected to DFT's, to 45% of their starting temperature, and then to 300 K in a few ps. VASP, in r²SCAN+rVV10 without spin, then relaxed each glass's atoms and volume at 0 K. Springs kept the hot anions from pairing. So fast a quench leaves more disorder than a real glass has, and the composition may really crystallise or unmix.", "cell": "Number 2 of 6. One cell's values scatter about the glass's.", "atoms_in_the_cell": {"Al": 18, "N": 6, "O": 54, "Si": 18}, "structure": {"method": "A learned potential's quench, last relaxed in r²SCAN+rVV10 by our DFT code.", "cubic_cell_side_angstrom": 10.442, "positions_angstrom": {"Al": [[8.58, 6.77, 5.22], [10.38, 9.83, 9.3], [7.44, 0.22, 2.28], [5.89, 6.75, 9.3], [4.46, 3.82, 8.37], [0.92, 1.85, 10.39], [7.31, 3.33, 1.62], [4.19, 8.66, 0.35], [2.81, 6.72, 8.66], [3.8, 7.43, 2.67], [10.03, 5.88, 7.49], [7.99, 9.45, 4.79], [4.4, 3.08, 5.37], [10.32, 3.86, 2.18], [1.79, 3.06, 7.38], [7.27, 9.37, 9.77], [8.25, 1.69, 9.81], [2.09, 4.32, 10.17]], "N": [[3.5, 3.41, 3.57], [7.51, 9.29, 1.09], [6.55, 8.23, 8.51], [8.64, 2.88, 5.62], [7.37, 6.0, 10.26], [6.52, 9.34, 3.51]], "O": [[5.93, 3.82, 5.63], [9.29, 8.25, 4.31], [4.71, 10.23, 10.41], [7.0, 7.68, 5.27], [6.84, 0.63, 9.32], [5.86, 4.99, 8.55], [0.85, 10.3, 7.95], [7.87, 5.32, 4.63], [3.55, 3.3, 6.89], [3.15, 4.93, 8.75], [3.21, 5.86, 2.58], [1.45, 7.77, 4.72], [5.17, 9.31, 6.0], [7.5, 6.85, 2.39], [2.94, 8.74, 1.68], [4.56, 1.43, 4.83], [0.65, 9.38, 2.74], [8.95, 2.05, 8.21], [8.42, 0.53, 3.85], [7.7, 1.63, 1.29], [2.43, 5.36, 5.13], [3.3, 3.75, 0.82], [10.23, 5.96, 5.59], [4.42, 7.61, 4.23], [4.65, 1.77, 2.1], [9.83, 6.73, 1.19], [5.22, 7.86, 1.62], [9.91, 6.19, 9.17], [4.41, 0.25, 7.94], [0.71, 8.49, 10.1], [0.28, 10.11, 5.29], [0.63, 3.48, 0.65], [0.94, 4.78, 3.13], [9.87, 0.89, 10.2], [2.7, 10.05, 6.11], [10.03, 2.42, 3.11], [2.65, 0.45, 3.25], [8.67, 4.54, 1.77], [4.94, 2.41, 9.26], [8.78, 7.21, 7.0], [5.78, 4.12, 1.78], [7.46, 2.93, 3.53], [1.41, 6.54, 7.31], [8.34, 4.57, 7.78], [8.81, 9.19, 8.86], [4.23, 7.17, 9.85], [1.27, 1.85, 6.28], [3.42, 8.1, 7.7], [1.82, 2.72, 9.11], [0.23, 4.03, 7.32], [8.02, 9.72, 6.48], [7.59, 3.36, 10.08], [1.74, 6.15, 10.24], [1.78, 0.57, 0.78]], "Si": [[6.73, 8.26, 2.14], [0.36, 8.88, 4.25], [7.95, 8.52, 7.56], [1.35, 6.44, 5.67], [9.21, 3.21, 7.2], [0.3, 6.95, 10.29], [2.46, 4.84, 3.56], [1.95, 10.05, 2.03], [7.41, 4.7, 9.18], [7.36, 3.88, 4.94], [3.77, 1.57, 3.47], [5.17, 0.82, 9.23], [5.65, 8.44, 4.78], [8.33, 6.08, 1.21], [1.27, 0.26, 6.46], [8.85, 2.1, 4.11], [4.37, 3.41, 1.93], [3.91, 9.46, 7.0]]}}, "density": {"method": "The volume that VASP's r²SCAN+rVV10 gave after the learned potential's quench.", "known_error": "It was 4% from the measured density (root mean square) in 45 oxide glasses and dense films.", "g_per_cm3": 2.83}, "thermal_conductivity": {"method": "Calculated by the harmonic theory of Allen and Feldman, in r²SCAN+rVV10 without spin, by our plane-wave PAW DFT code. That relaxed the cell's atoms again at its volume, to 0.003 eV/Å, and found its force constants by perturbation theory, at 500 eV and Γ. They were interpolated to 4×4×4 wavevectors, with the long-ranged forces of the Born charges. A mode's diffusivity sums its couplings to the others by the heat flux, and we gave that sum's delta function a Gaussian's standard deviation of 1.6 meV, which is four spacings of the lower half of the modes. The modes have Bose–Einstein statistics, and the structure is frozen at every temperature. Anharmonicity, the long free paths of sound waves, any electrons' heat and a film's interfaces are left out.", "known_error": "It usually reads low, and it failed its check on films. For about 55 bulk oxide glasses at room temperature, it gave a median 0.8 of the measured value, and 0.65 to 1.1 for eight in ten. About a quarter of those were measured as diffusivities, which we multiplied by our own heat capacities. For 19 oxide and nitride films the median was 0.8 too, but that range was 0.5 to 1.6, and it predicted the changes between one laboratory's films no better than assuming none. In–Zn and In–Ga–Zn oxides read 0.45 to 0.75, and no oxide of Hf or Zr could be checked. Other temperatures are nearly unchecked, and the cold values can be much lower still, as Si₃N₄'s was at 100 K.", "at_300_k_w_per_m_k": 1.14, "along_x_y_and_z_at_300_k_w_per_m_k": [1.11, 1.23, 1.08], "by_temperature_w_per_m_k": {"100 K": 0.488, "150 K": 0.729, "200 K": 0.909, "250 K": 1.04, "300 K": 1.14, "400 K": 1.27, "500 K": 1.36, "600 K": 1.41}}, "dielectric_response": {"method": "Perturbation theory in r²SCAN+rVV10 by our DFT code, on a shifted 2×2×2 mesh, with the ions' part from the harmonic modes at Γ. One soft mode can dominate that part in a cell.", "known_error": "These weren't themselves checked against measurements. In 356 oxide cells both constants were a median 2% above those of a method in VASP, whose static constant erred by about 25% against measured oxides. That one was 1.6 to 1.8 times too high for five of nine films with much La or Zr, and only 0.4 to 0.6 of the four highest measured constants, those of Nb₂O₅, SrTa₂O₆, LaLuO₃ and a bismuth borate.", "electronic_dielectric_constant": 2.69, "static_dielectric_constant": 6.04, "mean_born_charges_e": {"Al": 2.78, "N": -2.04, "O": -1.75, "Si": 3.16}}, "run_times": ["r²SCAN+rVV10 relaxation, perturbation theory with a field and Allen–Feldman sums in our DFT code (96 atoms): 278 s on 16 vCPUs (AMD EPYC)."]}